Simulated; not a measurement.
{"formula": "TiTeS", "space_group": "C2/m", "property": "relaxed structure and formation energy", "method": {"name": "r²SCAN+rVV10", "program": "dft", "known_error": "On layered crystals in our tests, it missed measured formation enthalpies by 0.08 eV per atom and volumes by 1.9% on average. Its competing phases and elements may have used any of our builds. Put on one zero, their energies agreed within 0.13 meV per atom in nine of ten, but about one magnetic run in fifty ended in another state."}, "notes": ["A learned potential took the relaxation's first steps, and DFT finished it. No distortion of lower symmetry was looked for, except any that an order of spins or orbitals brings, so the crystal may be unstable against one.", "The values with spin–orbit coupling rest on a further run, with no atom moved. All the others leave it out.", "The hull is built from a list of measured and predicted phases of these elements, in the same method. Most of those were relaxed by a learned potential and then loosely by DFT, which in a few left the potential's cell as it was.", "In our tests the cohesive energies of 22 transition metals missed by 0.4 eV per atom on average, and a compound carries its elements' errors in proportion.", "The states at the Fermi level are averaged over about 0.1 eV.", "A label such as Ti1 counts that element's sites, in the structure's order.", "The formation energy is relative to ω-Ti (lower in r²SCAN+rVV10 than its usual form), trigonal Te and orthorhombic S₈."], "structure": {"cell": {"a": 13.567, "b": 3.482, "c": 6.225, "beta": 90.84}, "sites": [["Ti", "2a", 0, 0, 0], ["Ti", "2d", 0, 0.5, 0.5], ["Te", "4i", 0.1377, 0, 0.3363], ["S", "4i", 0.404, 0, 0.1685]], "relaxed_in": "r²SCAN+rVV10", "before_relaxation": {"source": "a calculated one from the Alexandria database", "space_group": "C2/m", "cell": {"a": 14.425, "b": 3.48, "c": 6.208, "beta": 91.58}, "sites": [["Ti", "2a", 0, 0, 0], ["Ti", "2d", 0, 0.5, 0.5], ["Te", "4i", 0.1313, 0, 0.3413], ["S", "4i", 0.4081, 0, 0.1653]]}}, "values": {"formation_energy_eV_per_atom": -1.152, "energy_above_hull_meV_per_atom": 52, "cohesive_energy_eV_per_atom": 4.65, "band_gap_eV": 0.0, "states_at_fermi_level_per_eV_per_atom": 0.27, "unenhanced_sommerfeld_coefficient_mJ_per_K2_per_mol_of_atoms": 0.63, "density_g_per_cm3": 4.69, "volume_Å3_per_atom": 24.5, "magnetic_order": "none", "formation_energy_with_spin_orbit_eV_per_atom": -1.15, "band_gap_with_spin_orbit_eV": 0.0, "states_at_fermi_level_with_spin_orbit_per_eV_per_atom": 0.28, "dimensions_of_bonding": 2, "is_polar": false, "nearest_neighbours_Å": {"Ti–S": 2.42, "Ti–Te": 2.76}, "neighbours": {"Ti1": "4 S at 2.42 Å and 2 Te at 2.79 Å [TiS₄Te₂ octahedron]", "Ti2": "2 S at 2.42 Å (180° apart), 4 Te at 2.76 Å and 6 Ti (2 at 3.48 and 4 at 3.57 Å) [TiS₂Te₄ octahedron, angles 78 to 102°]", "Te": "3 Ti (2 at 2.76 and 1 at 2.79 Å)", "S": "3 Ti at 2.42 Å"}, "lowest_mixture_of_other_formulas": [{"formula": "Ti2S3", "space_group": "Cc", "share_of_atoms": 0.556, "formation_energy_eV_per_atom": -1.67, "structure_is_by_analogy": true}, {"formula": "TiTe2", "space_group": "P-3m1", "share_of_atoms": 0.333, "formation_energy_eV_per_atom": -0.83, "structure_is_from": "the Materials Project"}, {"formula": "Te", "share_of_atoms": 0.111}], "energy_above_that_mixture_meV_per_atom": 52}, "notes_on_the_results": {"notes": ["Through its 2 Te and 4 S, Ti1 shares edges with 6 Ti. Through its 4 Te and 2 S, Ti2 shares edges with 6 Ti.", "The strongest bonds, judged by their lengths, form layers, and the shortest contact between those is Te–S at 3.78 Å.", "Another structure of this formula, one from the Materials Project in space group P3m1, lies 37 meV per atom below the crystal. That structure has a formation energy of −1.189 eV per atom and 23.4 Å³ per atom, and is listed with 3 atoms in its primitive cell. On its own mesh of k-points, that structure's gap is zero in r²SCAN+rVV10.", "No lower state came from starting with parallel spins. The first, coarse run had moments, which died in the relaxation.", "It has no gap, as the valence and conduction bands overlap, by at least 0.43 eV.", "With spin–orbit coupling it has no gap, as the valence and conduction bands overlap by at least 0.44 eV. Without it there is none, as they overlap by at least 0.43 eV. The two overlaps come from different k-points, so a change in them needn't all be the coupling's."]}, "run_times": {"relaxation_and_ground_state": ["The learned potential PET-MAD, first guess at the structure, which DFT may not use (6 atoms): 13 s on 4 vCPUs (AMD EPYC).", "r²SCAN+rVV10 single point, 2 runs (6 atoms): 8 s (240 k-points, light settings) and 12 s (60 k-points, spin-polarised) on 4 vCPUs (Intel Xeon).", "r²SCAN+rVV10 single point, 2 runs (6 atoms, 240 k-points, spin-polarised, light settings): 4 to 6 s each on 16 vCPUs.", "r²SCAN+rVV10 relaxation, 3 runs (6 atoms): from 16 s (600 k-points, 5 steps) to 30 s (270 k-points, spin-polarised, 7 steps) on 16 vCPUs (Intel Xeon), summing to 69 s.", "r²SCAN+rVV10 single point with band energies, 2 runs (6 atoms, 360 k-points): 9 s (bands at 1,431 k-points) and 10 s (bands at 404 k-points) on 16 vCPUs.", "r²SCAN+rVV10 single point with band energies (6 atoms, 360 k-points, bands at 27 k-points): 27 s on 4 vCPUs (Intel Xeon).", "r²SCAN+rVV10 single point with density of states (6 atoms, 144 k-points, 1,152-point k-mesh for the density of states): 5 s on 16 vCPUs (AMD EPYC).", "r²SCAN+rVV10+SOC single point with density of states (6 atoms, 144 k-points, 1,152-point k-mesh for the density of states): 28 s on 16 vCPUs (Intel Xeon).", "r²SCAN+rVV10+SOC single point with band energies (6 atoms, 144 k-points, bands at 11 k-points): 4 s on 16 vCPUs (AMD EPYC).", "Together these used 40 vCPU-minutes."]}}